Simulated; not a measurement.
{"formula": "HfVAl", "space_group": "Amm2", "property": "electric field gradients and quadrupole couplings", "method": {"name": "r²SCAN", "program": "dft", "known_error": "In our tests on 74 crystals, none a known magnet or with a U, 83 quadrupole couplings lay typically 10% from the measured ones, but small ones can be far off, and in four salts with nearly degenerate d orbitals Fe's Mössbauer splittings were mostly 1.6 to 3 times too large."}, "notes": ["The gradients are for atoms at rest. Vzz is the tensor's principal value of largest size. A coupling is the size of eQVzz/h, for the isotope's tabulated quadrupole moment Q (Stone, IAEA, INDC(NDS)-0833, 2021). A site's number counts its element's sites in the structure's order.", "Spin–orbit coupling is left out, which can move the gradients at and beside Hf. In our tests it moved some heavy elements' by next to nothing, and Bi's in Bi₂Se₃ by over half.", "The gradients are those of the magnetic state, whose order, uneven filling of the orbitals or slight distortion can give a site a gradient or an asymmetry that the structure's symmetry forbids. Where it makes a site's atoms differ, the largest is given. An NQR line leaves out the hyperfine field of that order, which would split it.", "The remaining notes are on the crystal's structure and ground state.", "r²SCAN can give a metal moments that are too large, or that the real one lacks, and can choose the wrong order.", "r²SCAN's large moments on V made several metals' volumes over 5% too large in our tests."], "caution": "Some of these results are doubtful; see the notes after them.", "values": {"sites": {"Hf1": {"Vzz_1e21_V_per_m2": 6.79, "asymmetry": 0.88, "isotope": "177Hf", "quadrupole_coupling_size_MHz": 553, "highest_NQR_line_MHz": 109}, "Hf2": {"Vzz_1e21_V_per_m2": 14.7, "asymmetry": 0.59, "isotope": "177Hf", "quadrupole_coupling_size_MHz": 1199, "highest_NQR_line_MHz": 248}, "V1": {"Vzz_1e21_V_per_m2": -1.18, "asymmetry": 0.63, "isotope": "51V", "quadrupole_coupling_size_MHz": 1.48, "highest_NQR_line_MHz": 0.303}, "V2": {"Vzz_1e21_V_per_m2": 0.89, "asymmetry": 0.74, "isotope": "51V", "quadrupole_coupling_size_MHz": 1.12, "highest_NQR_line_MHz": 0.226}, "V3": {"Vzz_1e21_V_per_m2": 0.91, "asymmetry": 0.89, "isotope": "51V", "quadrupole_coupling_size_MHz": 1.14, "highest_NQR_line_MHz": 0.224}, "Al1": {"Vzz_1e21_V_per_m2": -1.48, "asymmetry": 0.19, "Vzz_axis": "towards a neighbouring V", "isotope": "27Al", "quadrupole_coupling_size_MHz": 5.24, "highest_NQR_line_MHz": 1.56}, "Al2": {"Vzz_1e21_V_per_m2": -2.14, "asymmetry": 0.09, "Vzz_axis": "towards a neighbouring V", "isotope": "27Al", "quadrupole_coupling_size_MHz": 7.6, "highest_NQR_line_MHz": 2.28}}}, "structure": {"cell": {"a": 8.597, "b": 5.282, "c": 9.067}, "sites": [["Hf", "4c", 0.1817, 0, 0], ["Hf", "4c", 0.3089, 0, 0.336], ["V", "2a", 0, 0, 0.4943], ["V", "2b", 0.5, 0, 0.8379], ["V", "4d", 0, 0.2276, 0.2545], ["Al", "4c", 0.2445, 0, 0.6712], ["Al", "4e", 0.5, 0.2442, 0.0829]], "relaxed_in": "r²SCAN", "starting_structure": "a guess, made by putting other elements into another crystal's structure, and relaxing or resizing it with learned potentials"}, "ground_state": {"method": "r²SCAN", "program": "dft", "energy_above_hull_meV_per_atom": 35, "magnetic_order": "antiferromagnetic"}, "notes_on_the_results": {"notes": ["By Löwdin's projections, Al1's p orbital along the axis of Vzz holds 0.92 electrons, and the two across it 0.85 each on average; Al2's p orbital along the axis of Vzz holds 0.94 electrons, and the two across it 0.80 each on average. These counts move charge from anions to cations, so they compare only between sites with like neighbours, and to about 0.03 electron. In our tests an imbalance of under 0.2 electron followed the gradient poorly.", "At Hf1, Hf2, V1, V2 and V3, a coarser mesh of k-points may change the gradient by up to a quarter, or by 0.04 × 10²¹ V/m² where it is small.", "Where the asymmetry is near 1, Vzz's sign and axis say little."]}, "run_times": {"this_property": ["r²SCAN single point with electric field gradients, 2 runs (24 atoms, spin-polarised): 4.3 min (224 k-points) and 7.7 min (450 k-points) on 16 vCPUs (Intel Xeon).", "r²SCAN single point (24 atoms, 224 k-points, spin-polarised): 5.0 min on 16 vCPUs (Intel Xeon).", "Together these used 4.5 vCPU-hours."]}}